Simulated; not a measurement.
{"formula": "Th4OsRhTe2", "space_group": "P2/m", "property": "optical response and colour of a metal", "method": {"name": "r²SCAN+rVV10", "program": "dft", "known_error": "In our tests on 21 metals, its reflectance near 633 nm missed the measured one by 4 percentage points in the median, but by 19 to 28 in copper, TiN and AuAl₂, and in an earlier test by 38 in VN."}, "notes": ["The spectrum is that of independent particles, without local fields or spin–orbit coupling. The free electrons' damping isn't calculated, but taken as 0.1 eV. The transitions between bands are smeared by 0.1 eV, and their lifetimes, which would smooth peaks and dips, are left out.", "A reflectance is a flat surface's at normal incidence, and the colour is that of its mirror reflection in daylight. They and ε are means over polarisations. The film is free-standing and has that mean ε, and the sunlight is AM1.5G. The sphere is far smaller than the wavelength, and a value for a range is a mean over photon energy. The dip is the lowest clear local minimum from 390 to 750 nm, and its place is only rough.", "The lowest plasmon is taken as the first energy at which ε₁ rises through zero with an ε₂ under 2, or under 5 if that zero is sharp. The strongest peak of energy loss can lie far higher. Over 8 eV ε₁ often grazes zero, so the plasmon can be many eV wide, and another zero could have counted. Its energy hasn't been tested against measurement."], "structure": {"cell": {"a": 7.214, "b": 4.174, "c": 8.044, "beta": 107.43}, "sites": [["Th", "2m", 0.2627, 0, 0.8], ["Th", "2n", 0.2295, 0.5, 0.2], ["Os", "1a", 0, 0, 0], ["Rh", "1e", 0.5, 0.5, 0], ["Te", "1f", 0, 0.5, 0.5], ["Te", "1g", 0.5, 0, 0.5]], "relaxed_in": "r²SCAN+rVV10", "starting_structure": "a calculated one from the Alexandria database"}, "values": {"unscreened_plasma_energy_of_free_electrons_eV": 3.05, "least_unscreened_plasma_energy_over_polarisations_eV": 1.75, "polarisation_of_plasmon_and_onset": "in the direction in which the crystal conducts best", "lowest_plasmon_eV": 14.47, "interband_onset_eV": null, "reflectance_percent": {"450 nm": 45, "550 nm": 40, "633 nm": 43, "650 nm": 43}, "permittivity_at_633_nm": {"ε1": 6.9, "ε2": 14}, "dip_in_reflectance": {"wavelength_nm": 570, "reflectance_percent": 39}, "interband_ε2": {"0.5 eV": 25, "0.75 eV": 21, "1 eV": 19, "1.25 eV": 15, "1.5 eV": 15, "2 eV": 14, "3 eV": 16, "5 eV": 13}, "colour_CIELAB": {"L*": 70, "a*": 3, "b*": -5, "C*": 6}, "sunlight_absorbed_by_an_opaque_piece_percent": 53, "daylight_through_a_10_nm_film_percent": 33, "width_of_hyperbolic_range_eV": 0.0, "absorption_of_a_small_sphere_in_water_um2_per_um3": {"400 to 700 nm": 11, "700 to 1350 nm": 6.0}, "mean_interband_ε2_from_800_to_2500_nm": 18}, "ground_state": {"method": "r²SCAN+rVV10", "program": "dft", "energy_above_hull_meV_per_atom": 0, "magnetic_order": "none"}, "notes_on_the_results": {"notes": ["The free electrons' plasma energy is 3.05 eV (3.5 along b, 3.5 along a and 1.8 perpendicular to the ab plane). The plasmon is given for light polarised in the direction in which the crystal conducts best. That polarisation's ε₁ first rises through zero at 1.18 eV, but with an ε₂ of 15 that is too damped to count as a plasmon. The lowest zero that is sharp, or has little loss, is the plasmon at 14.47 eV.", "Up to 8 eV, the mean ε₂ of the transitions between bands has local peaks of 17 at 2.9 eV and 16 at 4.4 eV. For light polarised in the direction in which the crystal conducts best, the ε₂ of the transitions between bands is already over 1 at 0.3 eV, the lowest energy that is looked at, so no onset is given. A clear window, in which it stays under 1 just above the plasmon, is looked for only where the plasmon lies under 5 eV.", "At 633 nm, depending on the polarisation, the reflectance runs from 40 to 47%, a contrast of 7 points.", "The absorption of a small sphere of it in water has no strong, clear peak between 0.5 and 5 eV, but rises to 42 μm² per μm³ by 5 eV. The sphere's plasmon needs ε₁ near −3.5 and a small ε₂.", "From 0.35 eV to 1.20 eV, ε₁ is negative for one polarisation and positive for another, and that is the widest of several such stretches. But to count as hyperbolic it has to be larger in size than ε₂ in both, and no such range is 0.05 eV wide. Within that stretch it comes nearest at 0.41 eV, where ε is −51 + 62i along b and 7.6 + 8.0i perpendicular to the ab plane."]}, "run_times": {"this_property": ["r²SCAN+rVV10 single point with independent-particle optics (8 atoms, 270 k-points, 179 bands, k·p interpolation between the k-points): 1.8 min on 16 vCPUs (Intel Xeon)."]}}